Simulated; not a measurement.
{"formula": "TiNi", "space_group": "Pm-3m", "property": "the elastic constants, and the bulk, shear and Young's moduli", "method": {"name": "small strains, starting from the crystal as relaxed in RPBE", "program": "our DFT code", "run_in": "RPBE", "as_run": ["Our DFT code strained the relaxed crystal, in RPBE."], "in_general": "The cell is strained slightly along each independent direction, its atoms are relaxed, and the elastic constants are read from the stresses, in the ground state's own method and magnetic order. The moduli are Hill's means for a dense polycrystal at 0 K. They say how a perfect crystal gives at first, and nothing of when it yields or breaks. Our DFT code, VASP or ABINIT gives the forces and stresses, and our own scripts fit the constants to them. Outside our DFT code they also relax the atoms, and they correct VASP's stress for its cutoff."}, "notes": ["Our DFT code strained the relaxed crystal, in RPBE."], "structure": {"cell": {"a": 3.038}, "sites": [["Ti", "1a", 0, 0, 0], ["Ni", "1b", 0.5, 0.5, 0.5]], "relaxed_in": "RPBE", "starting_structure": "a calculated one from the Materials Project"}, "values": {"bulk_modulus_in_GPa": 149, "shear_modulus_in_GPa": 30, "Young's_modulus_in_GPa": 85}, "notes_on_the_results": {"notes": ["Elastic constants in GPa (atoms relaxed under strains of about 2%): C₁₁ = 170, C₁₂ = 138, C₄₄ = 47.1.", "A polycrystal, by Hill's mean: bulk modulus 149 GPa, shear modulus 30.4 GPa, Young's modulus 85.4 GPa, Poisson's ratio 0.40."]}, "run_times": {"this_calculation": ["Our DFT code, RPBE relaxation in a fixed cell for the elastic constants, 2 runs (2 atoms, 27×27×27 k-mesh, 1 step): 5 to 6 s each on 16 vCPUs (AMD EPYC)."]}}